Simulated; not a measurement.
{"film": "amorphous Sn–Zn oxide (Sn:Zn = 1:1)", "defect": "a proton", "series": "Protons in whole cells of amorphous oxides, from film to film", "method": "Plane-wave PAW DFT in our DFT code, at the one k-point (¼, ¼, ¼) and at the film's own fixed lattice. r²SCAN found the structures, with the middle of a smooth cutoff at 330 eV in the searches and then at 540 eV. HSE06, DD-PBE0 and HISS are single points at those structures, at 510 eV. DD-PBE0 has 1/ε∞ = 0.263 of exact exchange, by the film's calculated ε∞, and HISS is a double range-separated hybrid. An even number of electrons was relaxed without spin, and then tested for a lower magnetic state in r²SCAN, but not in the hybrids. \"HSE06, relaxed\" has each structure converged again in HSE06. The search alone was at the k-point (½, ½, ½). A site is named by the metals about its O in the perfect film. The proton was relaxed from three starts on every O, and from more on the lower ones, with no anneal of the film. The hydride was relaxed in holes throughout the cell, and again about the lowest. A minimum or a hop wasn't kept if its atoms that move over 0.5 Å are 20 or more, and form a chain across the cell, and so join their own images. A glass can relax for good when it's disturbed. So at low or limiting minima the defect was undone and the film relaxed, and any gain of over 0.05 eV was added back there, and at each minimum that is nearer to that film than to the first. That test can miss a gain, so a low site may still owe some of its depth to one. It can also find a gain that a form hadn't taken, which puts that form too high. At −1, H was also searched throughout the cell as a hydroxyl beside two electrons that metals trap, mostly by drawing two metals together as the O between them made way, or by making room for a lone pair on any Sn, Sb or Ge. That search was at (¼, ¼, ¼), and passed over any form whose undoing left the glass itself lower. Each such form has its own correction for images. It had no hops, so how fast it arises is unknown. The table's energies are r²SCAN single points at 540 eV on the search's structures. An O's lowest minimum may also be one that the search for hops came upon, and the low sites were searched hardest. The cell's lowest were relaxed again at 540 eV. A formation energy has the Fermi level at the same method's conduction edge, with the atoms at rest, counts O from ½O₂ and H from ½H₂, and has Kumagai and Oba's correction for a charge's images, as the mean over the cell's converged structures at that charge. The level is the Fermi level at which the lowest forms that were found at the two charges tie, wherever they lie in the cell. It's counted from that edge, so one in the gap is negative. Lengths, charges and harmonic wavenumbers are r²SCAN's. A metal counts as bonded to O and to H within 2.6 and 2.35 Å for Sn and 2.5 and 2.25 Å for Zn. A bond to O is broken or made if it passes that by 0.15 Å on both sides.", "film's_making": "The film is modelled by 6 cubic and periodic cells of 155 atoms, with no surface and no hydrogen of their own. They're fully oxidised (Sn at +4, Zn at +2), so no cation dopes them, and they have no carriers. A learned potential cooled each from a melt, at 30 K/ps from 1,900 to 700 K, at no pressure. Its cations began mixed at random, and cells so small can't show whether they would separate. r²SCAN relaxed the cells to zero pressure, though a cube keeps a shear stress, mostly of 1 to 2 GPa, and aged them: it put a vacancy (neutral, and +2) or a proton at each O, or a hydride beside each metal atom, relaxed, undid that and relaxed again, and kept forms that were over 0.04 eV lower with no O–O or metal–metal bond. A wider search can still find lower ones. A sputtered or ALD film isn't made so, and its structure may differ.", "known_errors": "The following tests are of the same methods in amorphous In–Ga–Zn oxides, and not in this film. In six cells of different compositions, r²SCAN's search for the proton went on with more starts at every O and about 70% more hops, which lowered the lowest site in one, by 0.06 eV. An anneal by a learned potential, of 32 ps at up to 900 K, then led to a deeper site in two, by 0.12 and 0.18 eV (9 and 15% of the long-range barrier), or in all six, by up to 0.5, if changes that span the cell count. None of those cells was of lowered density. Some of a site's depth in a hybrid may be a gain of the film's that r²SCAN lacks. The remaining tests were of defects at single sites in such films. Forms in five compositions were relaxed again in cells eight times as large, in r²SCAN at the lower cutoff and with no new search. Some bare vacancies then gave their electrons to the band, and fell by 0.4 to 1.5 eV (30% of r²SCAN's gap or more), so the small cell can hold forms that a film wouldn't. They were all three neutral ones whose filled level lay within 0.3 eV of the conduction edge, three of 13 from there to 0.7, and seven of nine at +1 within 0.6, but none of 13 deeper forms. With electrons kept at the defect, 39 levels moved by 0.05 eV (root mean square; 4% of that gap), and 81 formation energies by 0.06, but 20 others, in which more than five atoms move over 0.5 Å, by 0.18 (15%). At the same structures, 16 r²SCAN levels differed in VASP by 0.04 eV, and 40 formation energies by 0.07 (root mean squares; 3 and 5% of the gap). From each method's conduction edge, 29 levels lay on average 0.57 eV higher in r²SCAN than in the RPA with G₀W₀'s edge, and 0.40 higher in HSE06 (19 and 14% of G₀W₀'s gap). DD-PBE0's and HISS's differed from the RPA's by 2 and 5% of it (root mean squares), though their gaps are 17% wider. Those tests were made before the hydroxyl was searched at −1. With about twice the starts its energy stayed within 0.05 eV at 17 of 24 sites, fell at six, by up to 0.3 eV (about 25% of r²SCAN's gap), and rose at one, by 0.4. A site then also starts from the whole cell's other minima, which lowered about one in eight, by a median of 0.3 eV and up to 1.2. Others may be missed by as much. In cells eight times as large, 20 forms with two electrons trapped beside one H were relaxed again too. Five of the nine whose filled level lay over r²SCAN's conduction edge or within 0.3 eV of it gave them to the band, but none of 11 deeper ones. With their electrons kept, their levels moved by 0.05 eV (root mean square; 3% of r²SCAN's gap). With the hydroxyl, 13 r²SCAN levels differed in VASP by 0.02 eV (2% of the gap), and 11 lay on average 0.57 eV over the RPA's, HSE06's 0.36 over, DD-PBE0's 0.04 under and HISS's 0.06 over (19, 12, 1 and 2% of G₀W₀'s gap). The correction for images puts its whole charge at the H, which by a model of two point charges lowers its level by about 0.02 eV.", "lab_check": "Nothing that this method gives for defects in this film has been checked against measurements. Against six measured amorphous oxides with Sn or Mg, HSE06's gaps were on average 31% too narrow, and HISS's and DD-PBE0's 12 and 15% off (root mean squares). What follows is of the same method in oxides of In, Ga and Zn alone. We found no measured thermodynamic level or formation energy of this defect in an amorphous film, so those and their trends with composition are unchecked. r²SCAN and HSE06 make H a shallow donor in crystalline ZnO, In₂O₃ and β-Ga₂O₃, as H or muonium is observed to be, while DD-PBE0 and HISS put its (+1/−1) level 0.3 eV under β-Ga₂O₃'s conduction edge. In dense amorphous InGaZnO₄ each method makes the lowest H⁺ stabler than the lowest H⁻ up to the conduction edge, in all eight cells, and in HSE06 no neutral atom was stable at any of 58 sites, as measured carriers and muons imply. A hydroxyl beside two trapped electrons, which was searched after that check, is stabler than the cell's lowest H⁺ at the edge in one of them in DD-PBE0 and HISS, and in none in r²SCAN or HSE06. With no bar set, H⁻'s filled level there (at the 50 or so sites where it stood out from the valence band) was on average 27% shallower in HSE06 than a measured state that grows with H but may be OH's, and 3 to 6% deeper in HISS and DD-PBE0. Five of hydrogen's harmonic wavenumbers in crystalline ZnO and In₂O₃ were 5.3% from measured ones in r²SCAN (root mean square, with the stretches' anharmonicity taken out), which just misses our bar of 5%. HSE06's gap of amorphous InGaZnO₄ is 21% under measured ones, and DD-PBE0's and HISS's are 8 to 9% over.", "cell": {"name": "cell 4", "atoms": "Sn31 Zn31 O93", "side_Å": 12.42, "film's_density_g/cm³": 6.2, "defects_per_cm³": "5e+20"}, "table_in_r²SCAN": {"columns": "the O and its metals; and at its lowest minimum, H's distances to that O and to the next in Å, the furthest move of an atom of the film in Å, and the energy. Energies are in eV, over the table's lowest.", "rows": ["62 SnZn2 1.030 1.52 0.2 0.57", "63 Sn3 0.996 1.81 0.3 1.48", "64 Sn3 0.982 2.00 0.4 0.98", "65 Sn2Zn 0.974 2.16 1.3 0.64", "66 Sn3 0.967 2.16 0.4 0.89", "67 Sn2Zn 0.988 1.91 0.2 0.48", "68 Sn2Zn 1.039 1.42 0.9 0.58", "69 Sn2Zn 1.006 1.62 1.4 0.95", "70 Sn3 0.977 1.85 0.2 1.51", "71 SnZn2 0.990 1.90 0.4 1.12", "72 Sn3Zn 0.999 1.73 0.6 1.38", "73 Sn3 1.015 1.63 0.4 1.05", "74 SnZn3 0.968 2.58 1.5 0.34", "75 SnZn3 0.992 1.73 0.9 0.69", "76 SnZn3 0.971 2.17 2.0 0.82", "77 Sn3 0.971 2.49 0.2 1.30", "78 Sn3Zn 0.977 1.84 0.4 1.80", "79 Sn2Zn 0.971 2.27 0.9 0.71", "81 Sn2Zn2 0.987 1.95 0.9 1.72", "82 SnZn3 1.044 1.48 1.0 0.44", "83 Sn2Zn2 0.983 1.96 1.2 1.21", "84 Sn3 0.977 1.96 0.4 1.20", "85 SnZn4 0.989 1.62 0.5 0.98", "86 Sn2Zn 0.977 2.06 0.3 1.03", "87 Sn3 0.992 1.77 0.3 1.18", "88 Sn2Zn2 1.011 1.66 1.6 1.07", "89 SnZn3 0.970 2.68 0.5 0.62", "90 Sn3 0.980 1.95 0.3 1.52", "91 Sn2Zn 1.004 1.61 0.3 0.66", "92 SnZn3 1.000 1.55 0.7 0.60", "93 Sn2Zn 0.977 1.90 1.7 0.77", "94 Sn2Zn 0.994 1.89 0.4 1.00", "95 Sn2Zn2 1.019 1.50 1.5 0.00", "97 Sn2Zn 1.017 1.68 0.6 1.12", "98 Sn2Zn 1.018 1.53 1.1 0.63", "99 Sn2Zn2 0.994 1.81 1.1 1.28", "100 Sn2Zn 0.974 2.16 0.8 1.25", "101 SnZn3 0.998 1.77 1.3 0.52", "102 SnZn2 0.985 1.82 0.7 0.26", "103 Sn2Zn 0.968 2.72 0.2 0.93", "104 Sn2Zn2 0.988 1.89 0.9 1.04", "105 Sn2Zn 0.981 2.15 0.2 0.93", "107 Zn4 0.977 2.16 0.6 0.75", "108 SnZn3 0.982 1.88 1.1 0.70", "109 Sn3 0.974 2.02 0.4 1.47", "110 Sn3 0.968 2.35 0.2 1.10", "111 Sn3Zn 1.001 1.63 1.2 0.77", "112 Sn2Zn2 1.020 1.53 0.5 0.81", "113 Sn2Zn 0.970 2.25 0.9 0.80", "114 SnZn2 0.988 1.95 0.4 0.47", "115 SnZn3 1.005 1.58 0.7 0.69", "116 SnZn3 0.986 1.76 1.4 0.51", "117 Sn3 1.068 1.46 0.6 1.13", "118 Sn2Zn 0.973 2.42 0.2 1.28", "119 Sn2Zn 1.008 1.65 0.2 1.04", "120 Sn2Zn2 0.974 2.33 0.8 1.45", "121 Sn2Zn2 1.007 1.70 1.0 1.23", "122 Sn3 1.035 1.53 0.5 0.53", "123 Sn2Zn 0.975 2.43 0.8 0.88", "124 SnZn3 0.996 1.73 1.4 0.59", "125 Zn4 0.986 1.82 0.8 0.28", "126 SnZn3 1.001 1.62 0.8 0.31", "127 Sn2Zn 1.000 1.72 0.3 1.00", "128 Sn2Zn2 1.020 1.57 0.6 1.20", "129 SnZn3 0.981 2.06 0.6 1.27", "130 Sn3 0.970 2.45 1.0 0.94", "131 Sn2Zn 0.977 2.20 0.2 0.69", "132 Sn2Zn 0.994 1.64 0.8 0.93", "133 Sn2Zn2 0.979 2.05 0.4 1.64", "134 Sn2Zn 0.986 2.01 0.3 1.07", "135 Sn2Zn2 0.984 2.02 1.3 1.04", "136 Sn2Zn 0.991 1.80 0.7 0.79", "137 SnZn2 0.968 2.57 0.3 0.61", "138 Sn2Zn2 1.005 1.58 1.2 1.05", "139 Sn2Zn 0.988 1.73 0.6 1.07", "140 Sn2Zn 1.012 1.62 0.8 0.51", "141 Sn3 0.979 2.33 0.3 0.92", "142 Sn3 1.013 1.56 0.4 0.44", "143 Sn2Zn 0.987 1.68 0.2 1.24", "144 SnZn2 1.000 1.67 0.6 0.86", "145 Sn2Zn 0.973 2.24 0.2 1.48", "146 Sn2Zn 1.050 1.47 0.3 0.55", "147 SnZn4 0.971 2.44 1.1 0.94", "148 Sn2Zn 0.976 2.11 0.7 0.82", "149 SnZn3 0.979 1.84 1.4 0.45", "150 SnZn2 1.024 1.53 0.2 0.54", "151 SnZn3 1.035 1.48 0.9 0.70", "152 Sn2Zn 1.028 1.57 0.5 0.74", "153 Sn3 0.990 1.92 0.6 1.07", "154 SnZn2 1.032 1.55 0.8 0.62"], "mean_eV": 0.9, "standard_deviation_eV": 0.36, "mean_by_metals_eV": {"SnZn3": "0.62 at 15 sites", "SnZn2": "0.63 at 8 sites", "Sn2Zn": "0.89 at 30 sites", "Sn3": "1.10 at 17 sites", "Sn2Zn2": "1.13 at 13 sites", "Sn3Zn": "1.32 at 3 sites"}}, "O_on_which_no_minimum_was_kept": {"Sn2Zn": 1, "Sn3Zn": 1, "Sn2Zn2": 1}, "cell's_gap_eV": {"r²SCAN": 1.23, "HSE06": 2.33, "DD-PBE0": 3.16, "HISS": 3.25, "HSE06, relaxed": 2.43}, "lowest_at_charge_+1": [{"site": "O 95 (Sn2Zn2)", "its_metals_in_the_perfect_film_(and_how_many_O_each_has)": "Sn at 2.04 Å (5 O), Zn at 2.06 Å (4 O), Sn at 2.11 Å (6 O), Zn at 2.46 Å (5 O)", "hydrogen_is": "a hydroxyl", "hydrogen": [{"nearest_O_Å": 1.019, "next_O_Å": 1.5, "between_those_O_Å": 2.51, "nearest_O's_metals": "Sn at 2.03 Å (5 O), Sn at 2.17 Å (6 O)", "Bader_charge_e": 0.65}], "H's_wavenumbers_cm⁻¹": [2647, 1286, 918], "film's_change": {"furthest_move": "Zn by 1.49 Å", "move_over_0.5_Å": "2 Zn and 2 O", "bonds_broken": "4 Zn–O", "bonds_made": "1 Sn–O and 4 Zn–O"}, "atoms_within_3.5_Å_xyz": "H 0.00 0.00 0.00; O -0.51 -0.03 -0.88; O 0.52 0.14 1.40; Sn 0.59 -0.30 -2.56; Sn -2.60 -0.42 -0.47; Zn 1.39 1.92 1.44; Sn -1.06 0.29 2.64; O 2.55 -1.30 0.56; O -2.49 -0.58 1.54; O -1.91 -2.31 -0.43; Sn 1.31 -1.70 2.17; O 1.31 -2.11 -1.83; Zn -0.15 -3.10 -0.91; O 0.21 -3.11 1.14; O 1.70 2.88 -0.26; O -2.94 1.57 -0.60; O -0.23 1.52 -3.04; O -1.58 2.19 2.14", "formation_energy_eV": {"r²SCAN": -1.45, "HSE06": -1.3, "DD-PBE0": -0.94, "HISS": -0.87, "HSE06, relaxed": -1.24}}, {"site": "O 95 (Sn2Zn2)", "its_metals_in_the_perfect_film_(and_how_many_O_each_has)": "Sn at 2.04 Å (5 O), Zn at 2.06 Å (4 O), Sn at 2.11 Å (6 O), Zn at 2.46 Å (5 O)", "hydrogen_is": "a hydroxyl", "hydrogen": [{"nearest_O_Å": 1.023, "next_O_Å": 1.49, "between_those_O_Å": 2.51, "nearest_O's_metals": "Sn at 2.05 Å (5 O), Sn at 2.15 Å (6 O)", "Bader_charge_e": 0.65}], "H's_wavenumbers_cm⁻¹": [2581, 1316, 949], "film's_change": {"furthest_move": "Zn by 1.49 Å", "move_over_0.5_Å": "1 Zn", "bonds_broken": "3 Zn–O", "bonds_made": "1 Sn–O and 3 Zn–O"}, "atoms_within_3.5_Å_xyz": "H 0.00 0.00 0.00; O -0.52 0.02 -0.88; O 0.60 0.09 1.37; Sn 0.62 -0.31 -2.55; Sn -2.58 -0.45 -0.49; Zn 1.47 1.88 1.42; Sn -0.98 0.26 2.61; O -2.45 -0.55 1.52; O -1.84 -2.33 -0.42; O 2.64 -1.34 0.55; O 1.34 -2.10 -1.80; Sn 1.39 -1.74 2.14; Zn -0.08 -3.15 -0.91; O -1.37 2.17 2.05; O 1.72 2.85 -0.29; O 0.26 -3.14 1.15; O -0.21 1.51 -3.02", "formation_energy_eV": {"r²SCAN": -1.4, "HSE06": -1.23, "DD-PBE0": -0.87, "HISS": -0.75, "HSE06, relaxed": -1.17}}, {"site": "O 95 (Sn2Zn2)", "its_metals_in_the_perfect_film_(and_how_many_O_each_has)": "Sn at 2.04 Å (5 O), Zn at 2.06 Å (4 O), Sn at 2.11 Å (6 O), Zn at 2.46 Å (5 O)", "hydrogen_is": "a hydroxyl", "hydrogen": [{"nearest_O_Å": 1.009, "next_O_Å": 1.52, "between_those_O_Å": 2.52, "nearest_O's_metals": "Sn at 2.04 Å (5 O), Sn at 2.18 Å (6 O)", "Bader_charge_e": 0.65}], "H's_wavenumbers_cm⁻¹": [2818, 1246, 875], "film's_change": {"furthest_move": "Zn by 1.56 Å", "move_over_0.5_Å": "4 Zn and 2 O", "bonds_broken": "6 Zn–O", "bonds_made": "1 Sn–O and 5 Zn–O"}, "atoms_within_3.5_Å_xyz": "H 0.00 0.00 0.00; O -0.51 -0.01 -0.87; O 0.45 0.12 1.45; Sn 0.59 -0.28 -2.56; Sn -2.61 -0.28 -0.38; Zn 1.39 1.88 1.55; O 2.55 -1.17 0.50; O -1.96 -2.17 -0.14; Sn -1.12 0.39 2.71; Sn 1.39 -1.63 2.12; O 1.28 -2.07 -1.79; Zn -0.20 -3.00 -0.84; O 1.68 2.66 -0.23; O -2.73 -0.10 1.62; O 0.24 -3.04 1.22; O -0.33 1.52 -3.05; O -2.88 1.69 -0.78; O -1.51 2.30 2.13", "formation_energy_eV": {"r²SCAN": -1.38, "HSE06": -1.33, "DD-PBE0": -0.99, "HISS": -1.03, "HSE06, relaxed": -1.28}}], "lowest_H⁻_at_charge_−1,_from_156_starts": [{"hydrogen_is": "H on metal", "hydrogen": [{"nearest_O_Å": 2.308, "its_metals": "Sn at 1.70 Å (5 O)", "Bader_charge_e": -0.35}], "H's_wavenumbers_cm⁻¹": [1966, 725, 633], "film's_change": {"furthest_move": "O by 1.16 Å", "move_over_0.5_Å": "2 O and 2 Zn", "bonds_broken": "4 Zn–O", "bonds_made": "3 Zn–O"}, "atoms_within_3.5_Å_xyz": "H 0.00 0.00 0.00; Sn -0.75 -0.15 1.52; O 1.57 -0.04 -1.70; Zn 1.10 1.81 -1.33; O -1.09 -1.77 -1.45; Zn 0.08 -2.68 -0.15; O 1.18 0.18 2.43; O -0.73 2.42 -1.10; O 1.81 -2.15 0.41; O -1.00 -2.28 1.44; O -2.72 -0.23 0.93; O -1.26 1.85 1.90; Sn 0.27 -0.97 -2.89; O 1.96 2.33 0.43; Sn -3.16 -1.21 -0.75; Sn 2.89 -1.57 -1.13", "formation_energy_eV": {"r²SCAN": 0.94, "HSE06": 0.87, "DD-PBE0": 0.51, "HISS": 0.57, "HSE06, relaxed": 0.81}}, {"hydrogen_is": "H on metal", "hydrogen": [{"nearest_O_Å": 2.489, "its_metals": "Zn at 1.60 Å (4 O), Zn at 1.79 Å (4 O)", "Bader_charge_e": -0.41}], "H's_wavenumbers_cm⁻¹": [1654, 1030, 530], "film's_change": {"furthest_move": "Zn by 0.76 Å", "move_over_0.5_Å": "2 Zn and 2 O", "bonds_broken": "4 Zn–O", "bonds_made": "2 Sn–O and 3 Zn–O"}, "atoms_within_3.5_Å_xyz": "H 0.00 0.00 0.00; Zn -0.16 0.83 -1.36; Zn 0.34 -1.74 -0.26; O -0.37 -1.82 1.65; O 0.26 -1.23 -2.24; O 2.11 0.36 1.57; O 0.98 2.48 -0.75; Zn 0.51 -0.30 2.78; O -2.32 0.79 1.53; O -2.39 0.93 -1.54; Sn 1.63 2.35 1.30; O 2.42 -1.91 -0.69; Zn 3.25 -0.19 0.04; O 0.22 1.85 2.69; Zn -2.21 -1.01 2.37; O -0.38 1.31 -3.21", "formation_energy_eV": {"r²SCAN": 1.2, "HSE06": 1.05, "DD-PBE0": 0.68, "HISS": 0.67, "HSE06, relaxed": 0.98}}], "level_(+1/−1)_with_H⁻_alone_at_−1,_from_the_conduction_edge_eV": {"r²SCAN": 1.19, "HSE06": 1.1, "DD-PBE0": 0.75, "HISS": 0.8, "HSE06, relaxed": 1.04}, "methods_agree_on_its_sign": true, "lowest_hydroxyls_beside_two_trapped_electrons_at_charge_−1,_from_370_starts": [{"hydrogen_is": "a hydroxyl", "hydrogen": [{"nearest_O_Å": 0.976, "next_O_Å": 1.8, "between_those_O_Å": 2.75, "nearest_O's_metals": "Zn at 1.90 Å (4 O), Sn at 2.19 Å (4 O)", "Bader_charge_e": 0.6}], "trapped_electrons": {"of_the_highest_filled_level": "Sn with 4 O has 11% (and gains 0.59 e), Sn with 5 O has 10% (and gains 0.55 e)", "closest_of_those_metals": "Sn–Sn at 2.71 Å, against 3.11 in the perfect film"}, "H's_wavenumbers_cm⁻¹": [3465, 1165, 653], "film's_change": {"furthest_move": "O by 1.01 Å", "move_over_0.5_Å": "4 O and 2 Zn", "bonds_broken": "2 Sn–O and 4 Zn–O", "bonds_made": "2 Sn–O and 2 Zn–O"}, "atoms_within_3.5_Å_xyz": "H 0.00 0.00 0.00; O 0.75 -0.04 0.63; O -1.63 -0.25 -0.75; Zn 2.01 1.30 0.16; Sn -1.82 -1.69 0.81; Sn 0.78 -2.06 1.46; O -1.41 2.18 1.06; Sn -2.39 1.65 -0.77; O 0.55 -1.32 -2.77; O -0.87 2.16 -2.09; Sn -1.53 -1.38 -2.56; O 2.14 -2.58 0.11; O -2.53 -0.33 2.18; O -1.58 -2.79 -1.15; Zn 1.53 -2.57 -1.72", "formation_energy_eV": {"r²SCAN": 0.1, "HSE06": -0.31, "DD-PBE0": -0.7, "HISS": -0.95, "HSE06, relaxed": -0.37}}, {"hydrogen_is": "a hydroxyl", "hydrogen": [{"nearest_O_Å": 0.986, "next_O_Å": 1.65, "between_those_O_Å": 2.6, "nearest_O's_metals": "Zn at 1.97 Å (4 O), Zn at 2.00 Å (5 O), Zn at 2.12 Å (6 O)", "Bader_charge_e": 0.62}], "trapped_electrons": {"of_the_highest_filled_level": "Sn with 4 O has 32% (and gains 0.99 e)"}, "H's_wavenumbers_cm⁻¹": [3221, 1057, 960], "film's_change": {"furthest_move": "Sn by 1.28 Å", "move_over_0.5_Å": "1 Sn, 3 O and 3 Zn", "bonds_broken": "2 Sn–O and 3 Zn–O", "bonds_made": "4 Zn–O"}, "atoms_within_3.5_Å_xyz": "H 0.00 0.00 0.00; O 0.56 -0.81 0.03; O -0.66 1.39 -0.61; O 0.71 0.81 2.21; Zn 1.75 -0.90 -1.54; Zn 0.90 -1.17 2.09; Zn -0.14 -2.61 -0.48; Sn 1.36 2.17 -0.79; Sn -1.40 0.55 -2.29; Zn -2.71 -0.35 0.83; O 0.66 -0.08 -2.94; Zn -1.14 2.63 1.00; O -2.16 1.07 1.90; O -1.07 -1.92 -2.19; O -2.94 -0.28 -1.23; O -2.27 -2.23 0.47; O 0.20 -3.14 1.36", "formation_energy_eV": {"r²SCAN": 0.35, "HSE06": 0.19, "DD-PBE0": -0.14, "HISS": 0.12, "HSE06, relaxed": 0.13}, "notes": ["Here, in r²SCAN, the highest filled level lies over the conduction edge or within 0.3 eV of it, so in a larger cell the band may take its electrons.", "The film doesn't go back once this form is undone, but in r²SCAN stays 0.27 eV over where it began, which could hide a gain of its own."]}, {"hydrogen_is": "a hydroxyl", "hydrogen": [{"nearest_O_Å": 1.061, "next_O_Å": 1.43, "between_those_O_Å": 2.49, "nearest_O's_metals": "Zn at 2.03 Å (5 O), Zn at 2.04 Å (4 O), Sn at 2.06 Å (4 O)", "Bader_charge_e": 0.63}], "trapped_electrons": {"of_the_highest_filled_level": "Sn with 4 O has 12% (and gains 0.65 e), Sn with 5 O has 9% (and gains 0.49 e)", "closest_of_those_metals": "Sn–Sn at 2.66 Å, against 3.11 in the perfect film"}, "H's_wavenumbers_cm⁻¹": [1969, 1375, 1243], "film's_change": {"furthest_move": "O by 1.14 Å", "move_over_0.5_Å": "3 O, 3 Zn and 2 Sn", "bonds_broken": "3 Sn–O and 6 Zn–O", "bonds_made": "4 Sn–O and 2 Zn–O"}, "atoms_within_3.5_Å_xyz": "H 0.00 0.00 0.00; O 0.81 -0.63 -0.29; O -1.11 0.79 0.43; Zn 0.00 1.59 1.74; O -0.18 1.04 -2.20; Sn 0.20 -1.11 -2.19; Zn 2.33 0.67 -0.66; Zn 0.57 -2.37 0.74; Zn -2.67 -0.56 0.22; O 1.83 1.84 1.08; Sn -1.72 2.05 -1.05; O -0.61 -2.03 2.23; O 0.11 -3.07 -1.11; O -2.46 -2.07 -1.06; O 0.84 0.56 3.24; O -3.00 0.49 -1.56", "formation_energy_eV": {"r²SCAN": 0.38, "HSE06": -0.01, "DD-PBE0": -0.39, "HISS": -0.62, "HSE06, relaxed": -0.06}, "notes": ["The film doesn't go back once this form is undone, but in r²SCAN stays 0.07 eV over where it began, which could hide a gain of its own."]}], "that_level_with_the_lower_of_H⁻_and_a_hydroxyl_beside_two_trapped_electrons_eV": {"r²SCAN": 0.77, "HSE06": 0.51, "DD-PBE0": 0.14, "HISS": 0.04, "HSE06, relaxed": 0.46}, "methods_agree_on_that_one's_sign": true, "notes": ["The defect was undone at 58 minima of charge +1, and the film gained under 0.05 eV at each.", "At 540 eV, 1 of the search's low minima became the same structure as another, which is counted once."], "run_times": ["rough r²SCAN relaxations of a search, in our DFT code, 172 runs (155 to 156 atoms): 82 to 2,395 s each on 4 vCPUs (AMD EPYC, Intel Xeon).", "r²SCAN single points at the search's sites, with the search for lower states, in our DFT code, 4 runs (156 atoms): 80 to 88 s each on one H100.", "r²SCAN relaxation and single point, in our DFT code, 13 runs (155 to 156 atoms): 185 to 559 s each on 8 vCPUs (AMD EPYC, Intel Xeon).", "single points in HSE06, DD-PBE0, HISS, with the search for lower states, in our DFT code, 28 runs (155 to 156 atoms): 35 to 77 s each on one H100.", "HSE06 relaxation and single point, in our DFT code, 11 runs (155 to 156 atoms): 20 to 39 s each on one H100.", "single points in r²SCAN, HSE06, DD-PBE0, HISS, with the search for lower states, in our DFT code (155 atoms): 147 s on one H100.", "single points in HSE06, with the search for lower states, in our DFT code (155 atoms): 39 s on one H100.", "the whole cell's rough r²SCAN force constants, by finite differences, in our DFT code, 22 runs (156 atoms): 109 to 173 s each on one H100.", "r²SCAN saddle search and single point, in our DFT code, 17 runs (156 atoms): 156 to 627 s each on 8 vCPUs (AMD EPYC, Intel Xeon).", "HSE06 saddle search and single point, in our DFT code, 17 runs (156 atoms): 27 to 44 s each on one H100.", "the molecule H₂ in each method, in our DFT code (2 atoms): 148 s on 8 vCPUs (AMD EPYC).", "r²SCAN force constants by finite differences, in our DFT code, 10 runs (156 atoms): 202 to 835 s each on 8 vCPUs (AMD EPYC, Intel Xeon)."]}